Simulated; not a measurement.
{"material": "amorphous SiO₂/largely crystalline HfO₂ with an oxide layer of 75% Sn and 25% Al", "family": "dipole layers between amorphous silica and largely crystalline hafnia", "design": {"dopant": "Sn", "codopant": "Al", "share": 25}, "added_cations_1e14_per_cm2": {"Al": 1.81, "Sn": 5.44}, "method": "Learned potentials made this structure. NEP89 quenched the two films, and PET-MAD relaxed them, and then, with every mass set to 25 u, melted the middle of the stack at 5000 K, held it at 3200 K for 4.5 ps, cooled it to 1400 K in 9 ps and then to 100 K, and relaxed it. r²SCAN at 500 eV (PAW, Γ point, dipole correction) then relaxed it for up to 12 steps, towards 0.12 eV/Å. Atoms tagged 0 stayed where the potentials put them, and those tagged 2 moved as one body. The undoped stacks' and crystalline oxides' values were calculated beforehand in the DFT code, with the same PAW files. A threshold shift is the vacuum step of a blank, which is the same stack with a layer of HfO₂, less this stack's.", "check_against_measurements": "This method missed its check: for six elements, differences between mean shifts were 0.32 V off, where 0.25 was allowed and predicting no change gives 0.44. That supports a large change's direction, and not its size. The other quantities are unchecked. Measured with Al alone, in other stacks: +40 mV for each 10¹⁴/cm² (Suarez-Segovia et al., IEEE Electron Device Letters), and +0.12 V for 0.56 nm of its oxide (Zheng et al., IEEE Transactions on Electron Devices, 2022). No measured shift was compared for Sn.", "limits": "There is no silicon channel, gate metal or fixed charge, and the layer was put at the interface by hand. The potentials have no explicit long-range electrostatics. PET-MAD's energies favour large dipoles more than r²SCAN's do, so it probably exaggerates differences between layers. The slab's free faces can set its gap. The melt's height is fixed by an assumed volume for each oxide, which the added thickness mostly repeats.", "note": "This is one small glass. Its step scatters from glass to glass by 0.6 to 1.2 V, depending on the layer, so only the mean of many is a prediction. A state's shares are as the DFT code divides it among the atoms, and another division would give other shares.", "zero_of_the_shifts": "The blank only adds HfO₂ to HfO₂, which should shift nothing, yet its vacuum step lies 0.26 ± 0.05 V from that of the stack with no layer, for an unknown cause. So the zero of these shifts is unsure by about that much, and those from the blank were mostly more negative than the measured ones.", "threshold_shift_of_all_cells_V": {"mean": 0.015, "standard_error": 0.067, "cells": 117, "mean_from_the_stack_with_no_layer": 0.282}, "r2SCAN": {"vacuum_step_hafnia_less_silica_eV": -1.449, "slab_gap_eV": 3.192, "highest_filled_state_shares": {"O": 0.97, "Si": 0.0, "Hf": 0.01, "Sn": 0.02, "Al": 0.0}, "lowest_empty_state_shares": {"O": 0.6, "Si": 0.02, "Hf": 0.06, "Sn": 0.31, "Al": 0.01}, "threshold_shift_V": -0.11, "largest_force_left_eV_per_angstrom": 0.465, "dopants": {"Al": {"effective_coordination_number": 4.39, "oxygen_bond_angstrom": 1.842, "share_of_its_oxygens_on_Si": 0.12, "share_of_its_oxygens_on_Hf": 0.75}, "Sn": {"effective_coordination_number": 4.92, "oxygen_bond_angstrom": 2.026, "share_of_its_oxygens_on_Si": 0.36, "share_of_its_oxygens_on_Hf": 0.6}}, "Si_O_Si_bridges": 43, "oxygens_on_one_Si": 10, "O_O_bonds": 0}, "structure_from_the_learned_potentials": {"cell_angstrom": [10.5, 10.5, 29.0], "elements": "O O Si O O O O Si Si O O Si O O O Si O O Si Si Si O O Si O O O Si O O Si Si O O O O O Si Si O O O Si Si O O Si O O Si O O O O O O O O O Si O Si Si O O O O Si Si O O Si O Hf O Hf O Hf Hf O O Hf Hf O O O O Hf O O O O O O O Hf O Hf O Hf O Hf O O Hf O O Hf O O O Hf O Hf O O O O O Hf O O O Hf O O O O Hf Hf O Hf Hf Hf O O O Hf O O O O O Hf O Sn O O O O O O Al Sn Al Sn O Sn O Sn O O Sn O O O O", "tags": "01110100010100111001001000001100110001001010111011101010000110101111011111221112112122221122211211111212211122222222111112111212122112122221122211111111111111111111111", "positions_angstrom": [[2.293, 9.936, 7.222], [7.844, 0.561, 9.958], [7.536, 6.536, 12.361], [2.628, 5.585, 10.666], [10.026, 10.475, 7.427], [10.445, 8.818, 11.802], [7.614, 9.796, 6.118], [3.198, 8.731, 6.628], [0.568, 2.601, 8.695], [8.61, 9.431, 13.761], [9.346, 1.275, 5.33], [5.065, 0.114, 12.194], [1.461, 1.271, 8.703], [9.196, 4.045, 5.462], [7.146, 4.972, 12.62], [6.095, 6.151, 9.842], [9.028, 6.735, 12.974], [6.15, 9.936, 8.274], [1.002, 10.329, 8.122], [6.548, 3.827, 11.656], [3.392, 6.002, 7.504], [3.493, 7.612, 7.78], [7.75, 2.789, 11.34], [0.441, 7.893, 5.827], [5.853, 1.203, 6.312], [0.282, 7.858, 7.469], [1.754, 5.787, 7.57], [6.083, 5.442, 6.769], [7.306, 6.812, 10.752], [5.301, 0.01, 10.592], [0.398, 6.431, 8.279], [9.341, 2.633, 6.251], [6.021, 4.586, 10.31], [3.34, 3.111, 10.774], [2.081, 8.043, 5.556], [0.166, 2.857, 7.153], [4.703, 9.292, 6.146], [2.876, 4.284, 9.765], [6.062, 10.117, 6.658], [10.09, 9.16, 5.246], [3.642, 6.684, 12.763], [6.029, 2.026, 8.773], [3.407, 6.89, 11.2], [9.2, 10.286, 6.022], [0.798, 9.483, 9.468], [1.417, 3.846, 9.23], [2.377, 2.522, 15.027], [9.614, 5.577, 7.684], [9.486, 0.809, 11.938], [3.757, 2.661, 12.281], [9.811, 2.365, 9.735], [6.267, 6.156, 8.212], [6.691, 7.503, 13.419], [4.55, 5.86, 6.303], [4.875, 9.319, 13.242], [10.116, 6.56, 5.316], [7.469, 5.895, 5.996], [5.995, 3.833, 6.773], [8.076, 2.392, 7.231], [6.316, 0.532, 9.442], [3.058, 1.142, 15.446], [9.087, 5.544, 6.107], [8.751, 1.651, 10.744], [3.85, 4.76, 8.474], [2.795, 3.745, 16.081], [2.4, 8.14, 10.984], [4.777, 6.989, 10.319], [0.849, 8.316, 10.544], [6.465, 2.39, 7.255], [3.766, 1.044, 12.356], [0.349, 6.9, 9.829], [9.87, 9.974, 12.787], [6.573, 4.85, 20.091], [6.359, 8.416, 17.926], [4.792, 0.575, 21.744], [8.284, 1.837, 23.323], [9.768, 8.008, 16.072], [1.233, 0.347, 19.546], [10.419, 3.179, 18.741], [6.53, 2.988, 23.752], [2.774, 3.07, 13.522], [1.28, 6.037, 19.575], [10.03, 4.423, 22.221], [4.84, 7.06, 17.674], [4.791, 5.825, 21.739], [10.037, 0.547, 23.697], [1.281, 0.581, 21.74], [4.786, 7.085, 23.32], [7.329, 6.395, 17.753], [1.213, 6.948, 17.637], [10.04, 8.238, 23.75], [8.287, 8.553, 21.937], [4.789, 8.552, 21.932], [4.795, 4.593, 18.031], [8.216, 8.97, 18.433], [4.785, 1.837, 23.323], [6.489, 10.08, 20.109], [4.745, 5.972, 19.594], [6.732, 3.434, 16.212], [8.842, 3.78, 15.505], [3.05, 10.088, 20.123], [1.282, 1.838, 23.322], [10.149, 9.652, 20.011], [1.281, 3.305, 21.931], [1.283, 7.088, 23.317], [3.769, 2.21, 19.886], [3.008, 7.184, 19.438], [8.343, 0.279, 19.487], [6.541, 0.547, 23.695], [4.784, 3.299, 21.928], [3.033, 5.795, 23.682], [10.037, 9.675, 22.224], [8.28, 5.831, 21.74], [3.032, 4.418, 22.218], [8.281, 3.304, 21.933], [1.276, 5.828, 21.737], [10.148, 4.587, 20.096], [3.045, 4.698, 20.046], [1.576, 1.983, 18.387], [3.023, 8.058, 17.443], [9.946, 0.141, 17.406], [3.034, 8.235, 23.748], [6.914, 8.497, 15.824], [3.279, 3.263, 18.343], [1.616, 9.436, 18.04], [6.535, 5.796, 23.696], [6.311, 7.448, 19.826], [6.534, 8.237, 23.754], [4.736, 0.557, 19.577], [6.54, 9.671, 22.226], [8.292, 0.58, 21.742], [10.2, 8.51, 17.9], [7.945, 6.285, 19.696], [6.533, 4.422, 22.223], [5.006, 5.85, 15.058], [10.032, 2.989, 23.75], [3.034, 0.546, 23.691], [8.286, 7.085, 23.324], [3.033, 2.987, 23.748], [5.942, 0.563, 15.744], [9.905, 7.016, 19.383], [1.286, 8.555, 21.926], [10.031, 5.797, 23.692], [3.037, 9.671, 22.223], [7.196, 1.358, 18.312], [1.534, 5.41, 16.157], [0.754, 2.397, 15.281], [4.612, 1.708, 17.548], [6.468, 0.654, 12.823], [4.657, 9.688, 17.952], [5.285, 3.187, 12.439], [1.453, 4.546, 18.105], [4.266, 0.234, 16.321], [6.084, 5.303, 16.546], [6.341, 1.889, 16.898], [6.692, 9.861, 14.292], [2.657, 6.955, 15.651], [8.448, 7.35, 14.801], [10.418, 5.022, 15.208], [4.298, 7.535, 14.368], [9.164, 3.647, 17.39], [3.919, 9.023, 15.739], [10.196, 0.729, 15.542], [9.891, 1.634, 19.806], [0.448, 10.33, 13.957], [8.581, 1.782, 15.152], [7.805, 5.532, 15.353]]}, "structure_after_r2SCAN": {"cell_angstrom": [10.5, 10.5, 29.0], "elements": "O O Si O O O O Si Si O O Si O O O Si O O Si Si Si O O Si O O O Si O O Si Si O O O O O Si Si O O O Si Si O O Si O O Si O O O O O O O O O Si O Si Si O O O O Si Si O O Si O Hf O Hf O Hf Hf O O Hf Hf O O O O Hf O O O O O O O Hf O Hf O Hf O Hf O O Hf O O Hf O O O Hf O Hf O O O O O Hf O O O Hf O O O O Hf Hf O Hf Hf Hf O O O Hf O O O O O Hf O Sn O O O O O O Al Sn Al Sn O Sn O Sn O O Sn O O O O", "tags": "01110100010100111001001000001100110001001010111011101010000110101111011111221112112122221122211211111212211122222222111112111212122112122221122211111111111111111111111", "positions_angstrom": [[2.293, 9.936, 7.222], [7.871, 0.591, 9.951], [7.784, 6.658, 12.286], [2.712, 5.531, 10.695], [10.026, 10.475, 7.427], [10.753, 8.85, 11.8], [7.614, 9.796, 6.118], [3.198, 8.731, 6.628], [0.568, 2.601, 8.695], [9.078, 9.545, 13.721], [9.346, 1.275, 5.33], [5.26, 0.088, 12.125], [1.461, 1.271, 8.703], [9.196, 4.045, 5.462], [7.421, 5.096, 12.58], [6.255, 6.165, 9.834], [9.284, 6.934, 12.822], [6.15, 9.936, 8.274], [1.002, 10.329, 8.122], [6.778, 3.923, 11.673], [3.392, 6.002, 7.504], [3.493, 7.612, 7.78], [7.92, 2.814, 11.423], [0.441, 7.893, 5.827], [5.853, 1.203, 6.312], [0.282, 7.858, 7.469], [1.754, 5.787, 7.57], [6.083, 5.442, 6.769], [7.488, 6.875, 10.675], [5.313, 0.025, 10.517], [0.398, 6.431, 8.279], [9.341, 2.633, 6.251], [6.27, 4.603, 10.289], [3.542, 3.09, 10.712], [2.081, 8.043, 5.556], [0.166, 2.857, 7.153], [4.703, 9.292, 6.146], [2.931, 4.248, 9.764], [6.062, 10.117, 6.658], [10.09, 9.16, 5.246], [3.79, 6.637, 12.737], [6.029, 2.026, 8.773], [3.538, 6.828, 11.176], [9.2, 10.286, 6.022], [0.861, 9.453, 9.442], [1.461, 3.8, 9.278], [2.856, 2.547, 14.953], [9.614, 5.577, 7.684], [9.709, 0.854, 11.801], [4.008, 2.714, 12.22], [9.785, 2.421, 9.667], [6.267, 6.156, 8.212], [6.877, 7.698, 13.217], [4.55, 5.86, 6.303], [4.998, 9.286, 13.047], [10.116, 6.56, 5.316], [7.469, 5.895, 5.996], [5.995, 3.833, 6.773], [8.076, 2.392, 7.231], [6.348, 0.545, 9.414], [3.632, 1.21, 15.38], [9.087, 5.544, 6.107], [8.812, 1.667, 10.709], [3.85, 4.76, 8.474], [3.437, 3.792, 15.879], [2.575, 8.087, 10.865], [4.918, 6.933, 10.332], [1.019, 8.281, 10.493], [6.465, 2.39, 7.255], [4.064, 1.122, 12.407], [0.418, 6.881, 9.834], [10.233, 10.097, 12.663], [7.46, 4.729, 19.762], [7.248, 8.469, 17.851], [5.709, 0.528, 21.424], [9.201, 1.79, 23.003], [10.673, 8.302, 15.825], [2.278, 0.537, 19.271], [11.2, 3.222, 18.392], [7.447, 2.941, 23.432], [2.995, 3.123, 13.426], [2.116, 6.062, 19.337], [10.947, 4.375, 21.901], [5.729, 7.108, 17.454], [5.708, 5.778, 21.419], [10.954, 0.499, 23.377], [2.198, 0.533, 21.42], [5.703, 7.037, 23.0], [8.18, 6.444, 17.464], [2.039, 7.067, 17.453], [10.956, 8.19, 23.43], [9.204, 8.506, 21.617], [5.706, 8.504, 21.612], [5.562, 4.622, 17.722], [9.134, 8.976, 18.192], [5.702, 1.79, 23.003], [7.355, 10.01, 19.719], [5.631, 5.931, 19.308], [7.488, 3.587, 15.946], [9.569, 3.935, 15.382], [3.993, 9.947, 19.824], [2.198, 1.79, 23.002], [11.139, 9.732, 19.691], [2.198, 3.257, 21.611], [2.2, 7.041, 22.997], [4.136, 1.928, 19.552], [3.888, 7.122, 19.191], [9.274, 0.337, 19.168], [7.458, 0.5, 23.375], [5.701, 3.252, 21.608], [3.95, 5.748, 23.362], [10.954, 9.627, 21.904], [9.197, 5.783, 21.42], [3.949, 4.371, 21.898], [9.198, 3.256, 21.613], [2.192, 5.781, 21.417], [11.015, 4.589, 19.803], [3.96, 4.59, 19.746], [2.311, 2.075, 17.912], [3.897, 8.144, 17.272], [10.699, 0.239, 17.303], [3.951, 8.188, 23.428], [7.679, 8.484, 15.681], [4.063, 3.246, 18.045], [2.522, 9.603, 17.734], [7.452, 5.748, 23.376], [7.268, 7.334, 19.617], [7.451, 8.19, 23.434], [5.583, 0.565, 19.283], [7.457, 9.623, 21.906], [9.209, 0.532, 21.422], [11.124, 8.614, 17.774], [8.869, 6.109, 19.339], [7.45, 4.375, 21.903], [5.636, 5.854, 14.804], [10.949, 2.942, 23.43], [3.951, 0.498, 23.371], [9.203, 7.038, 23.004], [3.95, 2.939, 23.428], [6.624, 0.602, 15.443], [10.779, 7.049, 19.176], [2.203, 8.507, 21.606], [10.948, 5.749, 23.372], [3.954, 9.623, 21.903], [8.097, 1.39, 18.007], [2.286, 5.519, 15.965], [1.216, 2.467, 15.297], [5.494, 1.768, 17.363], [6.764, 0.485, 12.627], [5.508, 9.729, 17.721], [5.499, 3.308, 12.438], [2.24, 4.631, 17.858], [5.0, 0.338, 16.132], [6.794, 5.446, 16.269], [7.414, 1.887, 16.446], [7.062, 9.669, 14.064], [3.397, 7.062, 15.51], [9.28, 7.492, 14.745], [11.127, 5.244, 15.035], [4.834, 7.512, 14.113], [9.828, 4.007, 17.27], [4.762, 9.069, 15.558], [10.687, 0.727, 15.432], [10.796, 1.724, 19.558], [0.873, 10.594, 13.723], [9.076, 1.873, 15.326], [8.55, 5.664, 15.1]]}, "run_times": ["melt and quench of 2 cells with the learned potential PET-MAD, 64 runs (167 atoms): 3,048 to 6,376 s each on 4 vCPUs (AMD EPYC, Intel Xeon).", "r²SCAN relaxation, 128 runs (167 atoms): 121 to 1,069 s each on 16 vCPUs (AMD EPYC, Intel Xeon).", "HSE06 single point, 2 runs (167 atoms): 649 to 962 s each on 16 vCPUs (Intel Xeon)."]}